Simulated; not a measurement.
{"formula": "CaCo2Mn4O12", "space_group": "C2", "property": "orbital make-up of the electronic states", "method": {"name": "r²SCAN+U+rVV10 (U = 2.3 eV on Co and 1.7 eV on Mn), with Löwdin's projections of the states", "program": "our DFT code", "known_error": "In our tests on eleven compounds of Cr to Ni, VASP's U, which acts on other orbitals than our DFT code's, gave the d states 1 to 9 points more of the valence edge, in one made the lowest empty state another band's, and moved the d states' centre up by up to 0.4 eV and the anion's p down by up to 0.6 in the five where those were compared, while another choice of orbitals often changes a share by 10 to 60% of itself."}, "notes": ["Our DFT code projects the states on free atoms' orbitals, made orthogonal by Löwdin's method, and our own script averages over energy, so counts and shares are approximate.", "A shell's centre is the mean energy of the middle 80% of its filled states, over all its element's atoms, and its marks are the means around their 10% and 90% points. Its count includes its share of the bonds, so a formally empty shell has one too.", "What a shell has below the lowest energy that is counted, as in the 2s bands of N, O and F, is left out, so its count can be short.", "Energies are from the valence-band top, and states are counted down to −12 eV. A shell may have gaps between its marks, so its centre is a mean and needn't be a level. Weight in a distant band can pull a mark far out, and the centre too.", "The U lowers the filled states of the shell that it acts on and raises the empty ones, so these figures depend on its size.", "The shares of the highest filled and the lowest empty state are means over any states that are degenerate with them. Those within 0.3 eV can differ, since a flatter band nearby can outweigh that state.", "The rest of the states lies in shells that aren't named, such as most elements' outer s, or in no orbital, as between the atoms. Most metals' empty p shells aren't projected on, so their neighbours' counts and shares take in part of that weight.", "The empty d shell of Ca is projected on for the shares, and not for the counts.", "The d shell of Ca is wide enough to take in part of the neighbours' states, so its weight in the filled states can be too high.", "The remaining notes are on the crystal's structure and ground state.", "In our tests on oxides, the gap in r²SCAN with a U missed measured ones by 0.5 eV on average, and was about as often too wide as too narrow.", "r²SCAN+U+rVV10 can choose the wrong magnetic order, or give one to a crystal that really has none."], "caution": "The crystal's structure or ground state is in some doubt; see the notes after the results.", "structure": {"cell": {"a": 8.488, "b": 4.894, "c": 10.087, "beta": 98.64}, "sites": [["Ca", "2a", 0, -0.0064, 0], ["Co", "4c", 0.2101, 0.1558, 0.2733], ["Mn", "4c", 0.0435, 0.6535, 0.2781], ["Mn", "4c", 0.1239, 0.1556, 0.722], ["O", "4c", 0.0235, 0.3198, 0.1728], ["O", "4c", 0.0599, 0.9887, 0.3695], ["O", "4c", 0.1065, 0.4888, 0.63], ["O", "4c", 0.1382, 0.8256, 0.8278], ["O", "4c", 0.1898, 0.8208, 0.1728], ["O", "4c", 0.2268, 0.4889, 0.37]], "relaxed_in": "r²SCAN+U+rVV10 (U = 2.3 eV on Co and 1.7 eV on Mn)", "starting_structure": "a calculated one from the Alexandria database"}, "values": {"filled_shells": {"Co 3d": {"electrons_per_atom": 7.2, "centre_eV": -2.14, "lower_mark_eV": -5.1, "upper_mark_eV": -0.6}, "Mn 3d": {"electrons_per_atom": 4.8, "centre_eV": -4.15, "lower_mark_eV": -6.3, "upper_mark_eV": -1.6}, "O 2p": {"electrons_per_atom": 4.9, "centre_eV": -3.31, "lower_mark_eV": -5.7, "upper_mark_eV": -1.0}}, "shares_within_0.3_eV_of_the_valence_band_top_percent": {"O 2p": 62, "Co 3d": 24, "Mn 3d": 11, "the rest": 3}, "shares_within_0.3_eV_of_the_conduction_band_bottom_percent": {"Mn 3d": 50, "O 2p": 37, "Co 3d": 4, "Ca 3d": 1, "the rest": 7}, "shares_of_the_highest_filled_state_percent": {"O 2p": 64, "Co 3d": 22, "Mn 3d": 11, "the rest": 3}, "shares_of_the_lowest_empty_state_percent": {"Mn 3d": 51, "O 2p": 32, "Co 3d": 7, "Ca 3d": 1, "the rest": 10}, "other_spins_edge_below_the_valence_band_top_eV": 0.45, "other_spins_edge_above_the_conduction_band_bottom_eV": 0.52, "top_and_bottom_have_opposite_spins": false}, "ground_state": {"method": "r²SCAN+U+rVV10", "program": "our DFT code", "energy_above_hull_meV_per_atom": 58, "magnetic_order": "ferromagnetic", "kind_of_order_is_decided_in_this_method": false}, "notes_on_the_results": {"notes": ["The remaining notes are on the crystal's structure and ground state.", "The magnetic order is undecided, since the lowest states are too close to rank with confidence."]}, "run_times": {"this_property": ["Our DFT code, r²SCAN+U+rVV10 single point with density of states, 2 runs (19 atoms, 108 k-points, 1,014-point k-mesh for the density of states, spin-polarised): 2.9 to 7.4 min each on 16 vCPUs.", "Of these, the runs added for the analysis of the shells (methods run: r²SCAN+U+rVV10) used 46 vCPU-minutes.", "Of these, the runs added for the analysis of the band edges (methods run: r²SCAN+U+rVV10) used 2.0 vCPU-hours.", "A calculation may also rest on runs that weren't added for it."]}}